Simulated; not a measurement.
{"formula": "Ca2LaGa4", "space_group": "Immm", "property": "plasma frequency and Fermi velocity", "method": {"name": "r²SCAN", "program": "The DFT code and BoltzTraP2 26.3.1", "known_error": "In our tests on 28 metals, its plasma frequencies missed the measured ones by 13% in the median and were mostly too high, most of all in the magnets Fe and FeSn, at 1.7 and 2.6 times the measured."}, "notes": ["BoltzTraP2 interpolated the bands from 507 irreducible k-points. The sums over the Fermi surface are at 300 K, without spin–orbit coupling. The plasma frequency is Drude's, unscreened. All electrons are taken to have one mean free path λ, which isn't calculated. Correlations that make electrons heavier are left out."], "structure": {"cell": {"a": 4.275, "b": 4.457, "c": 18.625}, "sites": [["Ca", "4i", 0, 0, 0.1857], ["La", "2b", 0, 0.5, 0.5], ["Ga", "4i", 0, 0, 0.3611], ["Ga", "4j", 0.5, 0, 0.4331]], "relaxed_in": "r²SCAN", "starting_structure": "a calculated one from the Alexandria database"}, "values": {"plasma_frequency_eV": 2.84, "rms_fermi_velocity_1e5_m_per_s": 3.95, "resistivity_times_mean_free_path_1e-16_ohm_m2": 25.3, "lowest_plasma_frequency_eV": 1.61, "highest_plasma_frequency_eV": 3.51, "resistivity_times_mean_free_path_along_best_axis_1e-16_ohm_m2": 17.2, "resistivity_times_mean_free_path_along_worst_axis_1e-16_ohm_m2": 69.5}, "ground_state": {"method": "r²SCAN", "program": "dft", "energy_above_hull_meV_per_atom": 0, "magnetic_order": "none"}, "notes_on_the_results": {"notes": ["The plasma frequency is 3.51 eV along b, 3.03 along a and 1.61 along c, with a root mean square of 2.84. On their own k-mesh, these sums have 0.50 states per eV and atom at the Fermi level.", "The resistivity times λ is 17.2 × 10⁻¹⁶ Ω m² along b, 21.8 along a and 69.5 along c, with a harmonic mean of 25.3."]}, "run_times": {"this_property": ["r²SCAN single point with band energies (7 atoms, 243 k-points, bands at 82 k-points): 18 s on 4 vCPUs (AMD EPYC).", "r²SCAN single point with band energies, 4 runs (7 atoms, 243 k-points): from 8 s (bands at 192 k-points) to 18 s (bands at 320 k-points) on 16 vCPUs (AMD EPYC), summing to 61 s.", "BoltzTraP2, band interpolation and Boltzmann transport, 3 runs (7 atoms, 5 bands): from 4 s (192 irreducible k-points) to 5 s (82 irreducible k-points) on 4 vCPUs (AMD EPYC), summing to 13 s.", "Together these used 18 vCPU-minutes."]}}